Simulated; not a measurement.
{"formula": "La6GeSb5", "space_group": "C2/m", "property": "Bader charges", "method": {"name": "r²SCAN+rVV10, with Bader's analysis of the density", "program": "our DFT code", "known_error": "In our tests on over 100 crystals, our DFT code's and VASP's mean charges of an element differed by 0.01 e in the median, and by about 0.3 e at most, in perchlorates, where our DFT code's match a calculation with all the electrons."}, "notes": ["A Bader charge is not an oxidation state: in a salt it's usually smaller, and in an alloy it also counts how the atoms share the space.", "Our own script averages the atoms' charges, and gives any maximum of the density on a bond between two like atoms of a non-metal or metalloid to those atoms.", "Electrons between the atoms, as in an electride, count as an atom's unless the density has a maximum there.", "The values leave out spin–orbit coupling."], "structure": {"cell": {"a": 7.947, "b": 13.743, "c": 7.937, "beta": 109.6}, "sites": [["La", "4i", 0.2434, 0, 0.7534], ["La", "8j", 0.2443, 0.1629, 0.2443], ["Ge", "2a", 0, 0, 0], ["Sb", "2d", 0, 0.5, 0.5], ["Sb", "4g", 0, 0.334, 0], ["Sb", "4h", 0, 0.1704, 0.5]], "relaxed_in": "r²SCAN+rVV10", "starting_structure": "a calculated one from the Alexandria database"}, "values": {"mean_charges_e": {"La": 1.57, "Ge": -1.67, "Sb": -1.55}, "mean_basin_volumes_Å3": {"La": 24.6, "Ge": 39.5, "Sb": 44.3}}, "ground_state": {"method": "r²SCAN+rVV10", "program": "our DFT code", "energy_above_hull_meV_per_atom": 55, "magnetic_order": "none"}, "run_times": {"this_property": ["Our DFT code, r²SCAN+rVV10 single point with Bader charges (12 atoms, 240 k-points): 32 s on 16 vCPUs (AMD EPYC)."]}}